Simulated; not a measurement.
{"formula": "Sc6Ga2ON", "space_group": "Fm-3m", "property": "electric field gradients and quadrupole couplings", "method": {"name": "r²SCAN", "program": "dft", "known_error": "In our tests on 74 crystals, 83 quadrupole couplings of various elements lay typically 10% from the measured ones, and within 25% four times in five, though small ones can be far off."}, "notes": ["The gradients are for atoms at rest. Vzz is the tensor's principal value of largest size. A coupling is the size of eQVzz/h, for the isotope's tabulated quadrupole moment Q (Stone, IAEA, INDC(NDS)-0833, 2021)."], "structure": {"cell": {"a": 8.706}, "sites": [["Sc", "24e", 0.2521, 0, 0], ["Ga", "8c", 0.25, 0.25, 0.25], ["O", "4a", 0, 0, 0], ["N", "4b", 0.5, 0.5, 0.5]], "relaxed_in": "r²SCAN", "starting_structure": "a calculated one from the Alexandria database"}, "values": {"sites": {"Sc": {"Vzz_1e21_V_per_m2": -5.54, "asymmetry": 0.0, "Vzz_axis": "along ⟨100⟩ (along its bonds to N and O)", "isotope": "45Sc", "quadrupole_coupling_size_MHz": 29.5, "highest_NQR_line_MHz": 6.32}, "Ga": {"Vzz_1e21_V_per_m2": 0.0}, "O": {"Vzz_1e21_V_per_m2": 0.0}, "N": {"Vzz_1e21_V_per_m2": 0.0}}}, "ground_state": {"method": "r²SCAN", "program": "dft", "energy_above_hull_meV_per_atom": 0, "magnetic_order": "none"}, "notes_on_the_results": {"notes": ["Among the atoms of Sc, Vzz lies along 3 different directions."]}, "run_times": {"this_property": ["r²SCAN single point with electric field gradients, 2 runs (10 atoms): 13 s (11×11×11 k-mesh) and 17 s (13×13×13 k-mesh) on 4 vCPUs (AMD EPYC)."]}}